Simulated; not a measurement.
{"formula": "NbO(PO4)", "space_group": "Pna2_1", "property": "relaxed structure and formation energy", "method": {"name": "r²SCAN", "program": "dft", "known_error": "On oxides and halides in our tests, it missed measured formation enthalpies by 0.07 eV per atom and volumes by 1% on average. Its competing phases and elements may have used any of our builds. Put on one zero, their energies agreed within 0.13 meV per atom in nine of ten, but about one magnetic run in fifty ended in another state."}, "notes": ["A learned potential took the relaxation's first steps, and DFT finished it. No distortion of lower symmetry was looked for, except any that an order of spins or orbitals brings, so the crystal may be unstable against one.", "The hull is built from a list of measured and predicted phases of these elements, in the same method. Most of those were relaxed by a learned potential and then loosely by DFT, which in a few left the potential's cell as it was.", "In our tests the cohesive energies of 22 transition metals missed by 0.4 eV per atom on average, and a compound carries its elements' errors in proportion.", "A label such as O1 counts that element's sites, in the structure's order.", "The formation energy is relative to bcc Nb, black P (measured enthalpies usually start from red P or else from white P, which lies higher) and O₂ molecules.", "The gap in r²SCAN is typically 20 to 30% too narrow, by our tests."], "values": {"formation_energy_eV_per_atom": -2.692, "energy_above_hull_meV_per_atom": 0, "cohesive_energy_eV_per_atom": 6.12, "band_gap_eV": 2.9, "gap_is_direct": false, "least_direct_gap_eV": 2.92, "density_g_per_cm3": 3.33, "volume_Å3_per_atom": 14.51, "magnetic_order": "none", "dimensions_of_bonding": 3, "is_polar": true, "nearest_neighbours_Å": {"P–O": 1.52, "Nb–O": 1.89}, "neighbours": {"Nb": "6 O at 1.89 to 2.04 Å [NbO₆ octahedron, angles 87 to 93°]", "P": "4 O (2 at 1.52, 1 at 1.53 and 1 at 1.54 Å)", "O1": "2 Nb at 1.89 and 1.90 Å (169° apart)", "O2, O3, O4 and O5": "1 P at 1.52 to 1.54 Å and 1 Nb at 1.97 to 2.04 Å (P–O–Nb 156 to 174°)"}, "shortest_distances_of_other_pairs_Å": {"Nb–Nb": 3.77}, "lowest_mixture_of_other_formulas": [{"formula": "Nb5O2(PO4)7", "space_group": "C2/c", "share_of_atoms": 0.828, "formation_energy_eV_per_atom": -2.613}, {"formula": "Nb9O21(PO4)", "space_group": "I-4", "share_of_atoms": 0.172, "formation_energy_eV_per_atom": -2.857, "structure_is_from": "the Materials Project"}], "energy_above_that_mixture_meV_per_atom": -37}, "measured": ["Measured at an unlisted temperature, in space group Pnma: a = 11.304 Å, b = 5.316 Å and c = 6.640 Å (Serra and Hwu, Acta Crystallographica C, 1992; COD 2000976). The relaxed volume is 1.8% larger. The relaxed crystal is less symmetric than the measured one: its cell's shape differs by strains of up to 0.4%, and its atoms are displaced by up to 0.19 Å.", "Measured: volume 14.13 Å³/atom (diffraction)."], "structure": {"cell": {"a": 11.329, "b": 6.703, "c": 5.35}, "sites": [["Nb", "4a", 0.0624, 0.1676, 0], ["P", "4a", 0.154, 0.4716, 0.4895], ["O", "4a", 0.005, 0.017, 0.2723], ["O", "4a", 0.082, 0.6652, 0.5008], ["O", "4a", 0.1221, 0.3363, 0.7078], ["O", "4a", 0.1329, 0.3696, 0.2394], ["O", "4a", 0.2147, 0.0272, 0.0063]], "relaxed_in": "r²SCAN", "before_relaxation": {"source": "a calculated one from the Materials Project", "space_group": "Pna2_1", "cell": {"a": 11.383, "b": 6.746, "c": 5.383}, "sites": [["Nb", "4a", 0.063, 0.1691, 0], ["P", "4a", 0.154, 0.4723, 0.4915], ["O", "4a", 0.0042, 0.0151, 0.2707], ["O", "4a", 0.0821, 0.6637, 0.5008], ["O", "4a", 0.1233, 0.3402, 0.7105], ["O", "4a", 0.1326, 0.3683, 0.2457], ["O", "4a", 0.2159, 0.0283, 0.0059]]}}, "notes_on_the_results": {"notes": ["Through its 6 O, Nb shares corners with 2 Nb (Nb–O–Nb 169°) and 4 P. Through its 4 O, P shares corners with 4 Nb.", "Another structure of this formula, a measured one (COD 8103499) in space group P2_1/c, lies 2 meV per atom below the crystal, which counts as a tie, and its volume is about 2% smaller.", "The relaxed crystal is itself among the listed phases, one from the Materials Project, and the Materials Project or the COD lists a sample in its space group.", "No moments survive from a start with parallel spins.", "The band gap is indirect, from the zone-boundary point k = (0.5, 0.5, 0) to Γ. The least direct gap lies at Γ. Here k is in the reciprocal axes of the conventional cell."]}, "run_times": {"relaxation_and_ground_state": ["The learned potential PET-MAD, first guess at the structure, which DFT may not use (28 atoms): 16 s on 4 vCPUs (AMD EPYC).", "r²SCAN single point (28 atoms, 24 k-points, spin-polarised): 39 s on 4 vCPUs (AMD EPYC).", "r²SCAN single point (28 atoms, 108 k-points): 16 s on 16 vCPUs (AMD EPYC).", "r²SCAN relaxation (28 atoms, 24 k-points, 7 steps): 15 s on 16 vCPUs (AMD EPYC).", "r²SCAN single point with band energies, 2 runs (28 atoms, 24 k-points): 13 s (bands at 23 k-points) and 16 s (bands at 53 k-points) on 16 vCPUs (AMD EPYC).", "r²SCAN single point with band energies (28 atoms, 24 k-points, bands at 10 k-points): 34 s on 4 vCPUs (AMD EPYC).", "Together these used 22 vCPU-minutes."]}}